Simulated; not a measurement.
{"formula": "Sr2ZnSnS5", "space_group": "Cmc2_1", "property": "band gap under pressure", "method": {"name": "r²SCAN, from cells of slightly less and more volume with the shape and atoms relaxed, at 0 K", "program": "dft", "known_error": "In our tests of r²SCAN on nine mostly stiff crystals without moments, the gap's dE/d ln V was on average 1.0 eV from the measured one and its dE/dP 7 meV per GPa, though a soft crystal's error per GPa can be many times that."}, "notes": ["The slopes leave out spin–orbit coupling, which can change them."], "caution": "Some of these results are doubtful; see the notes after them.", "values": {"gap_slope_with_pressure_meV_per_GPa": -20.4, "gap_slope_with_log_volume_eV": 0.92, "least_direct_gap_slope_with_log_volume_eV": 0.92, "hydrostatic_bulk_modulus_GPa": 44.9}, "structure": {"cell": {"a": 3.918, "b": 17.262, "c": 12.41}, "sites": [["Sr", "4a", 0, 0.1022, 0], ["Sr", "4a", 0, 0.1266, 0.3679], ["Zn", "4a", 0, 0.4403, 0.2404], ["Sn", "4a", 0, 0.215, 0.6543], ["S", "4a", 0, 0.0655, 0.6369], ["S", "4a", 0, 0.278, 0.0125], ["S", "4a", 0, 0.3017, 0.2956], ["S", "4a", 0, 0.3582, 0.6772], ["S", "4a", 0, 0.4983, 0.9002]], "relaxed_in": "r²SCAN", "starting_structure": "a calculated one from the Alexandria database"}, "ground_state": {"method": "r²SCAN", "program": "dft", "energy_above_hull_meV_per_atom": 44, "band_gap_eV": 0.96, "band_gap_with_spin_orbit_eV": 0.96, "magnetic_order": "none"}, "notes_on_the_results": {"notes": ["With 2% less and more volume (steps of 0.02 in ln V), and the shape and atoms relaxed, the pressure changes by +0.97 and −0.83 GPa, which is a bulk modulus of 44.9 GPa. Each 1% of volume changes a by 0.21%, b by 0.15% and c by 0.64%.", "The r²SCAN gap changes by −16 meV when squeezed and by +21 meV when stretched, so dE/d ln V is 0.92 eV and dE/dP is −20.4 meV per GPa.", "The gap stays direct, so the least direct gap has nearly the same slope.", "A slope of under 1 eV in the volume is within the method's error, so even its sign is unsure.", "The remaining notes are on the crystal's structure and ground state.", "At its size, the gap in r²SCAN is typically 20 to 40% too narrow, by our tests, and can be under half the real one."]}, "run_times": {"this_property": ["r²SCAN relaxation in a fixed cell, 8 runs (18 atoms, 120 k-points): from 25 s (4 steps) to 42 s (6 steps) on 16 vCPUs (AMD EPYC), summing to 4.5 min.", "r²SCAN single point with band energies, 3 runs (18 atoms, 81 k-points, bands at 54 k-points): 18 to 22 s each on 16 vCPUs (AMD EPYC), summing to 61 s.", "Together these used 88 vCPU-minutes."]}}